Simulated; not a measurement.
{"fragment": "SiHI", "formula": "SiHI", "face": "ScSi(010)", "about": "Part of a network of reactions for the thermal atomic layer deposition of ScSi on itself. The slab was cut from the crystal at rev-vdW-DF2's lattice (a = 3.975, b = 9.870, c = 3.658 Å), and is 7.6 Å thick, with its lowest 50% of atoms held and Sc and Si outermost. In rev-vdW-DF2 it had the lowest surface energy of 26 endings of 9 low-index faces that aren't polar, each in its smallest cell, at chemical potentials midway between those of the film's equilibria with its two neighbouring solids. In rev-vdW-DF2's tests of this slab with Cl, CO and an adatom, a finer k-mesh than the energies' moved an energy of adsorption by up to 0.01 eV (0.6%), a wider cell (where the site was the same) by 0.007 eV (0.3%), and more held layers by 0.02 eV (1.1%), where the percentages are of those energies' mean size. Its low work function can bring the program's warning of density in the vacuum, but 7.5 Å more vacuum moved the energies of HN(CH₃)₂, CH₃ and Br by at most 0.001 eV (0.1% of their binding).", "method": "Plane-wave PAW DFT. rev-vdW-DF2 made the structures and vibrations, from starts that learned potentials proposed, and r²SCAN+rVV10, optB88-vdW and RPBE are single points on those structures. optB88-vdW is close kin to rev-vdW-DF2, so their agreement shows little, and RPBE has no dispersion, so it binds large fragments too weakly. A star marks what is adsorbed. Each fragment is alone in its cell on a clean face, where a film that grows is crowded and rough. Energies are electronic, with no zero-point energy unless they say so. The slab is Sc32Si32, with its lowest 32 atoms held, in a cell of 1.16 nm² by 22.5 Å, with a dipole correction. Its k-mesh is 2×2 shifted for structures and 3×3 for energies, which are extrapolated from a Gaussian smearing of 0.2 eV. Each energy had a search for lower electronic states. rev-vdW-DF2's also tested for a magnet, and the other methods have spin only where it found one. Free molecules and solids were relaxed in rev-vdW-DF2 too, in cells and meshes of their own, and each method has one cutoff for them and the slab. Atoms count as bonded within 1.22 times the sum of their covalent radii plus 0.1 Å, and hollows of different stacking aren't told apart. Wavenumbers are with the slab held still, so by the reduced mass the stretch of a bond to one of its atoms is too low, by up to about half where that atom is much the lighter.", "search": "The learned potential PET-MAD relaxed 40 starts, which were made by docking it at random sites. Another learned potential relaxed 96 more starts. DFT relaxed 2 of the proposed structures.", "known_errors": ["Against 9 binding energies of H, O and small molecules on Ru, Rh and Ir, derived from measurements, the mean absolute error was 0.33 eV (29% of the mean size) in rev-vdW-DF2, 0.49 (43%) in r²SCAN+rVV10, 0.33 (29%) in optB88-vdW and 0.29 (25%) in RPBE. In rev-vdW-DF2, all of them were too strong. RPBE's error is mostly that of NH₃ and two alkanes, which it binds too weakly or not at all. In rev-vdW-DF2, 7 differences between them of over 0.2 eV (0.61 on average) were 25% off, and 100% had the right sign. So rev-vdW-DF2 missed our pass mark (0.2 eV and 25%, with differences under 50% off and 85% right in sign). Trends between faces are barely tested. No measured case had a halogen, a precursor or a large ligand, or was on Mo or a compound.", "A random 75 early fragments were searched again, about three times as hard and from another seed. In rev-vdW-DF2 that found a state over 0.1 eV lower (3% of a mean formation energy) in 6 of them, by at most 0.8 eV. The larger ones among them had had about 50 to 65 starts on PET-MAD, where later ones have 112."], "first_starts_that_became_something_else_on_PET-MAD": {"SiH* + I*": 40}, "outcome": "No minimum was found in which it stays whole. In rev-vdW-DF2 the lowest of its starts relaxed to SiH* + I*.", "run_times": ["a search for a fragment's poses with the learned potential PET-MAD (67 atoms): 93 s on 16 vCPUs (Intel Xeon).", "relaxations with a learned potential, and not DFT (67 atoms): 10 s on one shared H100.", "rev-vdW-DF2 relaxation of a slab, 3 runs (64 to 67 atoms): 66 to 184 s each on 16 vCPUs (AMD EPYC, Intel Xeon).", "rev-vdW-DF2 single point on a slab, with a search for lower electronic states, 2 runs (64 atoms): 38 to 219 s each on 16 vCPUs (AMD EPYC, Intel Xeon).", "r²SCAN+rVV10 single point on a slab, with a search for lower electronic states (64 atoms): 267 s on 16 vCPUs (Intel Xeon).", "optB88-vdW single point on a slab, with a search for lower electronic states (64 atoms): 47 s on 16 vCPUs (AMD EPYC).", "RPBE single point on a slab, with a search for lower electronic states (64 atoms): 60 s on 16 vCPUs (Intel Xeon)."]}